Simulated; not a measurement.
{"formula": "Mg2V2O7", "space_group": "P2_1/c", "property": "point defect", "of": {"defect": "V vacancy", "site": ["V", "4e", 0.3595, 0.7419, 0.0308]}, "method": {"name": "r²SCAN supercell at one k-point, searched from several starting structures in PBEsol, corrected for its size, and set against HSE06's band edges", "program": "VASP 6.6.1, with our DFT code for the band edges and the permittivity, our DFT code for the search for higher spins, and pydefect 0.10.1 for the correction"}, "notes": ["O₂ is taken as no richer than at 1000 K and 1 bar, and all else is at 0 K.", "The remaining notes are on the crystal's structure and ground state.", "In our tests on thirteen oxides of pentavalent V, the gap in r²SCAN was from 13% narrower than the measured one to 30% wider, and more often wider."], "structure": {"cell": {"a": 6.602, "b": 8.388, "c": 9.457, "beta": 100.71}, "sites": [["Mg", "4e", 0.1469, 0.1215, 0.4637], ["Mg", "4e", 0.3077, 0.1105, 0.1811], ["V", "4e", 0.1931, 0.02, 0.8143], ["V", "4e", 0.3595, 0.7419, 0.0308], ["O", "4e", 0.0288, 0.0781, 0.2472], ["O", "4e", 0.149, 0.6216, 0.9956], ["O", "4e", 0.1718, 0.1309, 0.9598], ["O", "4e", 0.2519, 0.1406, 0.6845], ["O", "4e", 0.3226, 0.6278, 0.652], ["O", "4e", 0.3917, 0.6297, 0.3767], ["O", "4e", 0.4295, 0.1307, 0.399]], "relaxed_in": "r²SCAN", "starting_structure": "a measured one from the Crystallography Open Database"}, "values": {"host_band_gap_eV": 4.78, "stable_charges": [3, 2, 1, 0, -1, -3, -5], "further_charges_may_be_stable": true, "transition_levels": [{"charges": "+3/+2", "above_valence_band_eV": 0.8, "below_conduction_band_eV": 3.98}, {"charges": "+2/+1", "above_valence_band_eV": 1.0, "below_conduction_band_eV": 3.78}, {"charges": "+1/0", "above_valence_band_eV": 1.02, "below_conduction_band_eV": 3.76}, {"charges": "0/-1", "above_valence_band_eV": 3.14, "below_conduction_band_eV": 1.64}, {"charges": "-1/-3", "above_valence_band_eV": null, "below_conduction_band_eV": null}, {"charges": "-3/-5", "above_valence_band_eV": null, "below_conduction_band_eV": null}], "formation_energy_with_fermi_level_at_valence_band_top_eV": {"+3": 2.16, "+2": 2.96, "+1": 3.96, "0": 4.98, "-1": 8.12, "-2": 12.31, "-3": null, "-4": null, "-5": null}, "formation_energy_with_fermi_level_in_mid_gap_eV": 4.98, "growth_for_these_energies": {"favours_the_defect": "most", "chemical_potentials_from_elements_at_0_K_eV": {"V": -6.25}, "in_equilibrium_with": ["O₂ gas at 1000 K and 1 bar", "solid Mg₃V₂O₈ from the Materials Project"]}, "opposite_growth": {"chemical_potentials_from_elements_at_0_K_eV": {"V": -3.56}, "in_equilibrium_with": ["solid Mg₃V₂O₈ from the Materials Project", "solid V₆O₁₁ from the Materials Project"], "adds_to_formation_energy_eV": 2.69}, "unpaired_electrons": {"+3": 2, "+2": 1, "+1": 0, "0": 1, "-1": 0, "-3": 0, "-5": null}, "capture_of_a_carrier": {"charge_before": -1, "captures": "hole", "zero_phonon_line_eV": 3.14, "relaxation_energy_eV": 1.32, "mean_phonon_energy_meV": 66, "huang_rhys_factor": 19.9, "classical_barrier_to_nonradiative_capture_eV": 0.63, "emission_peak_if_radiative_eV": 1.82, "emission_width_at_300_K_eV": 0.75}}, "ground_state": {"method": "r²SCAN", "program": "our DFT code", "energy_above_hull_meV_per_atom": 0, "magnetic_order": "none"}, "notes_on_the_results": {"notes": ["Charges from +3 to −5 were calculated, in a supercell of 88 atoms whose images lie 10.5 Å apart. There, at one mean-value k-point, away from Γ, VASP relaxed 71 defect structures with PBEsol, and then, with r²SCAN, the best at each charge that the defect held. A relaxation stops, often at its first step in the second functional, once it is predicted to gain under 4 meV more in the first or 8 meV in the second, and that gain is counted. One that runs out of steps may have up to 50 meV left. The size correction (after Kumagai and Oba) uses a static permittivity of 7.2 to 9.2 by axis. Of two sites it is on the one that is lowest at a charge of −5, by 0.47 eV in PBEsol. Its other charges were started only there, and on another site its levels may differ.", "Aligned by the mean electrostatic potential, HSE06's valence-band top lies 0.71 eV below r²SCAN's, and its conduction-band bottom 0.55 eV above r²SCAN's, whose gap is 3.52 eV with the supercell's settings. Unless it is said below, a deep level stays put while those edges move, so its depth changes by that edge's shift.", "At a charge of −5, one O atom nearby moves 1.4 Å away from the site, and then has 1 V at 1.88 Å and 2 Mg at 2.03 Å, while 2 other O atoms move 0.9 to 1.2 Å. At a charge of −3, one O atom nearby moves 1.9 Å, and then has 1 O at 1.46 Å, while one other O atom moves 1.4 Å away from the site. At a charge of −1, one O atom nearby moves 1.8 Å, into the empty site, and then has 2 O at 1.46 Å. At a charge of 0, with one unpaired electron and 96% of the atoms' spin on three O, one O atom nearby moves 1.7 Å, into the empty site, and then has 2 O at 1.34 to 1.37 Å. At a charge of +1, one O atom nearby moves 1.5 Å, into the empty site, and then has 2 O at 1.36 to 1.40 Å, while one other O atom moves 1.3 Å towards the site.", "Where a closed shell's last filled and first empty orbitals lay close in energy and were at least partly localised, our DFT code relaxed it in r²SCAN both without spin and as a triplet. For the charge of +3, where they lay 0.02 eV apart, the triplet was then relaxed in VASP too, and there it lies 1.37 eV lower than the closed shell, and so takes its place. No state with opposed spins and no net moment was sought.", "At a charge of −1 the defect can capture a hole from the valence-band top, which frees 3.14 eV. The atoms then move, by 3.3 amu^½ Å in mass-weighted distance, and give 1.32 eV to phonons, so the emission peaks at 1.82 eV. Of that relaxation, 0.30 eV is the correction for the cell's size, mostly for the ions' polarisation beyond it. The motion and its forces are only those within the cell. By the forces that set off that motion, the phonons' mean energy is 66 meV, and so the Huang–Rhys factor is 20. That makes the band 0.70 eV wide at half its height in the cold, and 0.75 eV at 300 K. The two states' parabolas cross 0.63 eV up, which is the classical barrier to capture without light. Any error in HSE06's gap passes into these energies. Stiff modes rule the phonons' mean energy, so the Huang–Rhys factor is a lower bound. The hole is taken from its band's edge, though by this method it first traps itself in this crystal, by 0.53 eV, which would lower the zero-phonon line by as much. In our tests in GaN, this method's emission peaks were 0.15 to 0.9 eV too low.", "At a charge of −3 or above, the vacancy's holes can bond the anions around it in many ways. So further starting structures brought those anions together, or moved one towards the empty site. The most promising new structures, if any, were also relaxed in r²SCAN, and count where it finds them clearly lower. A still lower one isn't ruled out. That near the conduction-band bottom, and at so high a charge, (−3/−5) may not lie in the gap at all, given the error of the correction for the cell's size. At a charge of −5 the correction for the cell's size is 5.5 eV. It takes the charge as a point, and hasn't been tested here at so high a charge, so what rests on that state is less sure than usual.", "With the Fermi level at the conduction-band bottom, Mg on V's site and a distant vacancy of Mg together may cost less, so there this vacancy may turn into such a pair.", "The size correction reaches 5.5 eV, so the energy at a charge of −3, −4 and −5 is less sure. The level (−3/−5) lies inside r²SCAN's own conduction band, and would leave the gap if it moved with that edge to HSE06's. By this method, the last electron at a charge of −3 and −5 is bound hardly more deeply, if at all, than one that traps itself in the perfect crystal, which gains 0.86 eV with its self-interaction avoided. So it may belong or pass to the host, and those charges may not be stable. The charges +2 and +1 are stable by 0.10 eV at most, which is within this method's error, so they may not all be stable. Its structure at a charge of +3 and +2 isn't described here, and may differ by bonds that are broken or made. Only the nearest neighbours are listed, so longer bonds may be left out. In such a compound of V, HSE06's gap may be too wide as well as too narrow, and the levels' depths err with it. The edges' error also passes into the formation energies of charged states, and of those with a shallow or localised carrier.", "Separate calculations, on this crystal or similar ones, suggest that, at a charge of −4 or −5, the vacancy may have a lower structure than this search found, in which an atom of another element has left its own site for the empty one. So the values that this is estimated to change most aren't given, and others may be off by some tenths of an eV. The other values and notes are for the structures that were found, which may persist behind a barrier that wasn't calculated.", "At one or more charges, the potentials at the distant atoms, on which the correction for the supercell's size is aligned, disagree among themselves. So that correction is unusually uncertain there, and the values that it's likeliest to spoil aren't given."], "on_the_method": {"known_error": "This sort of defect wasn't checked systematically, but donors' levels deeper than 0.1 eV were 0.4 eV from measured ones on average, and anion vacancies' 0.6 eV; formation energies were 0.5 eV off for Schottky and Frenkel pairs, nearly all in halides, and a like calculation of neutral oxygen vacancies was 0.8 eV off."}}, "run_times": {"this_property": ["Our DFT code, r²SCAN single point (44 atoms, 24 k-points): 8 s on 16 vCPUs (AMD EPYC).", "Our DFT code, HSE06 single point with band energies (44 atoms, 12 k-points, bands at 3 k-points): 3.8 min on 16 vCPUs (AMD EPYC).", "Our DFT code, r²SCAN single point with band energies (44 atoms, 36 k-points, bands at 4 k-points): 12 s on 16 vCPUs (AMD EPYC).", "Our DFT code, r²SCAN DFPT Γ-point phonons, permittivity and Born charges with their ground state (44 atoms, 24 k-points, further k-points of its own for the field's response): 3.5 min on 16 vCPUs (AMD EPYC).", "pydefect, finite-size charge corrections, 79 runs: 2 to 5 s each on 4 vCPUs, summing to 2.8 min.", "Our DFT code, r²SCAN relaxation of a supercell's atoms, to compare its spins, 2 runs (87 atoms, 1 k-point): 2.1 min (5 steps) and 19 min (spin-polarised, 23 steps) on 4 vCPUs (Intel Xeon).", "Its runs, timed or not, include those on the perfect crystal, and any on an element, but not those behind its hull of competing phases."]}}